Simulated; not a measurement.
{"formula": "Sr3P3N7", "space_group": "P2/c", "property": "elastic stiffness", "method": {"name": "r²SCAN, from the stresses under strains of about 1% with the atoms relaxed, at 0 K", "program": "dft", "known_error": "In our tests of r²SCAN on semiconductors and insulators without moments, the bulk modulus was typically 6% from the measured one (167 crystals), and the shear modulus 4%, mostly too high (57)."}, "notes": ["The constants are the independent ones, in Voigt's notation, with x along a and y in the plane of a and b.", "The first three moduli are a polycrystal's, as Hill's means of Reuss's and Voigt's bounds, and they give the sound speeds and the Debye temperature. The hydrostatic bulk modulus is a single crystal's, in the limit of zero pressure. The minimum conductivity is Cahill's estimate of what vibrations alone would carry in the same solid fully disordered, at high temperature, and isn't the crystal's.", "An elastically stable crystal can still have unstable vibrations.", "The remaining notes are on the crystal's structure and ground state.", "The gap in r²SCAN is typically 20 to 30% too narrow, by our tests."], "values": {"bulk_modulus_GPa": 104, "shear_modulus_GPa": 55.1, "young_modulus_GPa": 140, "poisson_ratio": 0.27, "elastically_stable": true, "elastic_constants_GPa": {"C11": 252, "C12": 62.7, "C13": 71.4, "C22": 160, "C23": 51.3, "C33": 180, "C44": 28.0, "C55": 96.9, "C66": 52.7, "C15": -22.9, "C25": 14.6, "C35": -36.0, "C46": -11.9}, "density_g_per_cm3": 4.29, "hydrostatic_bulk_modulus_GPa": 101, "bulk_modulus_bounds_GPa": [101, 107], "shear_modulus_bounds_GPa": [47.5, 62.6], "universal_anisotropy_index": 1.7, "bulk_over_shear_modulus": 1.88, "young_moduli_along_x_y_z_GPa": [209, 129, 139], "linear_compressibilities_along_x_y_z_per_TPa": [1.96, 4.14, 3.85], "longitudinal_sound_speed_km_per_s": 6.43, "transverse_sound_speed_km_per_s": 3.58, "mean_sound_speed_km_per_s": 3.99, "debye_temperature_K": 499, "minimum_lattice_thermal_conductivity_W_per_m_K": 1.3}, "structure": {"cell": {"a": 6.897, "b": 7.439, "c": 7.09, "beta": 104.86}, "sites": [["Sr", "2e", 0, 0.0387, 0.25], ["Sr", "4g", 0.2371, 0.3964, 0.9497], ["P", "2f", 0.5, 0.1313, 0.25], ["P", "4g", 0.3257, 0.2068, 0.5754], ["N", "2f", 0.5, 0.7004, 0.25], ["N", "4g", 0.1094, 0.283, 0.5694], ["N", "4g", 0.3267, 0.014, 0.0996], ["N", "4g", 0.3826, 0.2669, 0.3667]], "relaxed_in": "r²SCAN", "starting_structure": "a calculated one from the Open Quantum Materials Database"}, "ground_state": {"method": "r²SCAN", "program": "dft", "energy_above_hull_meV_per_atom": 0, "magnetic_order": "none"}, "run_times": {"this_property": ["r²SCAN relaxation in a fixed cell for the elastic constants, 9 runs (26 atoms, 60 k-points): from 12 s (2 steps) to 32 s (6 steps) on 16 vCPUs (AMD EPYC), summing to 3.4 min."]}}